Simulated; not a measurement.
{"formula": "BaMg2O3", "space_group": "Immm", "property": "lattice thermal conductivity", "of": {"temperature_K": 300}, "method": {"name": "the phonons' Boltzmann equation with three-phonon, four-phonon and isotope scattering, and wave-like tunnelling between branches, on forces from r²SCAN", "program": "The DFT code, phono3py 4.13 and FourPhonon 1.3, with our own scripts for the force constants", "known_error": "In our test of r²SCAN near 300 K on 44 crystals that are bonded in three dimensions, it lay typically 13% above single crystals' measured values and 50% above polycrystals', and one in ten was off by a factor of 2."}, "notes": ["The crystal is taken as perfectly ordered, and any mixing of its elements on one kind of site, as in a solid solution, would usually lower the conductivity, and greatly if their masses differ widely.", "The conductivity is a mean over directions, for the perfect lattice as it is at 0 K, whether or not that survives to this temperature.", "The force constants were fitted to the forces in 156 randomly displaced supercells, with Born charges found by perturbation theory with r²SCAN.", "The strongest bonds set the cubic forces' share, which says little of a loosely held atom.", "The carriers' medians are weighted by the heat that each mode carries, and that of the free path needn't be the product of the other two. These medians follow whichever modes still carry the heat, so more scattering can raise them.", "Branches are counted from the lowest at each wavevector.", "The phonons' mesh has 1,950 wavevectors, and a listed mode's share of the heat is that of all its equivalent wavevectors together. The modes nearest Γ also stand for the longer waves that the mesh misses, so their shares, and those of the lowest frequencies, depend on the mesh.", "Tunnelling between branches is in the conductivity, and is left out of the shares of the heat and of the medians.", "The grains' walls are taken to scatter every phonon. The values by axis within one grain have the bulk crystal's tunnelling.", "An element's sites are numbered in the order in which the structure lists them.", "Wavevectors q are in the reciprocal axes of the conventional cell.", "The remaining notes are on the crystal's structure and ground state.", "The gap in r²SCAN is typically 20 to 30% too narrow, by our tests."], "structure": {"cell": {"a": 3.593, "b": 4.175, "c": 10.579}, "sites": [["Ba", "2a", 0, 0, 0], ["Mg", "4i", 0, 0, 0.3089], ["O", "2c", 0.5, 0.5, 0], ["O", "4j", 0.5, 0, 0.2163]], "relaxed_in": "r²SCAN", "starting_structure": "a calculated one from the Open Quantum Materials Database"}, "values": {"conductivity_W_per_m_K": 9.6, "conductivity_by_axis_W_per_m_K": {"a": 9.6, "b": 11, "c": 7.9}, "isotopically_pure_conductivity_W_per_m_K": 9.8, "conductivity_in_100_nm_grains_W_per_m_K": 6.6, "conductivity_by_axis_within_one_100_nm_grain_W_per_m_K": {"a": 7.3, "b": 7.8, "c": 4.6}, "frequency_below_which_heat_is_carried_in_100_nm_grains_cm-1": {"50%": 208, "90%": 422}, "percent_of_heat_by_the_lowest_three_branches_in_100_nm_grains": 38, "lattice_thermal_diffusivity_mm2_per_s": 3.8, "isochoric_heat_capacity_MJ_per_m3_K": 2.51, "heat_carriers": {"median_free_path_nm": 12, "median_speed_km_per_s": 3.4, "median_lifetime_ps": 5.9, "percent_of_heat_capacity_that_carries_half_the_heat": 2.4}, "frequency_below_which_heat_is_carried_cm-1": {"50%": 84, "90%": 394}, "percent_of_heat_by_frequency_cm-1": {"0 to 50": 30, "50 to 100": 23, "100 to 150": 4, "150 to 200": 6, "200 to 250": 8, "250 to 300": 6, "300 to 350": 6, "350 to 400": 6, "400 to 450": 6, "over 450": 3}, "percent_of_heat_by_branch": {"1": 18, "2": 19, "3": 19, "4": 4, "5": 6, "6": 6, "7 to 18": 28}, "modes_that_carry_the_most_heat": [{"branch": 1, "at": "q = (0, 1/13, 0)", "equivalent_wavevectors": 2, "frequency_cm-1": 24, "speed_km_per_s": 3.7, "lifetime_ps": 350, "percent_of_heat": 5.2}, {"branch": 2, "at": "q = (0, 0, 1/5)", "equivalent_wavevectors": 2, "frequency_cm-1": 25, "speed_km_per_s": 3.8, "lifetime_ps": 300, "percent_of_heat": 4.7}, {"branch": 3, "at": "q = (0, 1/13, 1/5)", "equivalent_wavevectors": 4, "frequency_cm-1": 55, "speed_km_per_s": 5.7, "lifetime_ps": 41, "percent_of_heat": 2.5}, {"branch": 3, "at": "q = (1/15, 0, 0)", "equivalent_wavevectors": 2, "frequency_cm-1": 37, "speed_km_per_s": 5.7, "lifetime_ps": 61, "percent_of_heat": 2.2}, {"branch": 3, "at": "q = (0, 0, 1/5)", "equivalent_wavevectors": 2, "frequency_cm-1": 40, "speed_km_per_s": 6.2, "lifetime_ps": 48, "percent_of_heat": 2.0}, {"branch": 3, "at": "q = (1/15, 1/13, 1/5)", "equivalent_wavevectors": 8, "frequency_cm-1": 67, "speed_km_per_s": 5.2, "lifetime_ps": 20, "percent_of_heat": 1.8}, {"branch": 3, "at": "q = (1/15, 0, 1/5)", "equivalent_wavevectors": 4, "frequency_cm-1": 52, "speed_km_per_s": 5.5, "lifetime_ps": 25, "percent_of_heat": 1.4}, {"branch": 2, "at": "q = (1/15, 1/13, 0)", "equivalent_wavevectors": 4, "frequency_cm-1": 30, "speed_km_per_s": 3.4, "lifetime_ps": 61, "percent_of_heat": 1.3}], "heat_capacity_weighted_anharmonic_linewidth_percent_of_frequency": 1.8, "cubic_forces_at_classical_thermal_displacements_percent_of_harmonic": 15, "four_phonon_percent_of_heat_carrying_phonons_scattering": 7, "tunnelling_percent_of_conductivity": 4}, "ground_state": {"method": "r²SCAN", "program": "dft", "energy_above_hull_meV_per_atom": 46, "magnetic_order": "none"}, "notes_on_the_results": {"notes": ["The conductivity would be 7% higher without four-phonon scattering, and 1% lower in the relaxation-time approximation.", "Our own correction for the longest sound waves, which phono3py's mesh samples poorly, gives 12% of the conductivity.", "Tunnelling isn't calculated again for the mean values without four-phonon scattering, with one isotope of each element and in grains, but is held at 0.39 W/(m K).", "By the fitted force constants, the lowest optical mode at Γ is 110 cm⁻¹, moving the atoms mostly along a, with 41% of its kinetic energy on Ba, 30% on Mg and 29% on O (24% on O2); and the lowest mode of the waves that double the cell, at the zone-boundary point q = (0, 0, 1), is 60 cm⁻¹, moving the atoms mostly along a, with 96% of its kinetic energy on Ba.", "A separate calculation of its harmonic spectrum, by frozen waves, found no imaginary mode at its own wavevectors."]}, "run_times": {"this_property": ["Drawing of randomly displaced supercells: 1 s on 4 vCPUs (AMD EPYC).", "r²SCAN single point, 160 runs: from 5 s (24 atoms, 2×2×2 k-mesh) to 15 s (30 atoms, 12 k-points) on 4 vCPUs (AMD EPYC), summing to 21 min.", "r²SCAN DFPT permittivity and Born charges with their ground state (6 atoms, 128 k-points, further k-points of its own for the field's response): 9 s on 4 vCPUs (Intel Xeon 6975P-C).", "phono3py and FourPhonon, phonon Boltzmann transport with three-phonon scattering and randomly sampled four-phonon processes, after a fit of force constants to given forces (6 atoms, 1,950 three-phonon q-points): 4.3 min on 16 vCPUs (AMD EPYC).", "Together these used 2.6 vCPU-hours."]}}